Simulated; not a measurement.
{"formula": "Ni4ZnSb", "space_group": "C2/m", "property": "optical response and colour of a metal", "method": {"name": "r²SCAN", "program": "dft", "known_error": "In our tests on 21 metals, its reflectance near 633 nm missed the measured one by 4 percentage points in the median, but by 19 to 28 in copper, TiN and AuAl₂, and in an earlier test by 38 in VN."}, "notes": ["The spectrum is that of independent particles, without local fields or spin–orbit coupling. The free electrons' damping isn't calculated, but taken as 0.1 eV. The transitions between bands are smeared by 0.1 eV, and their lifetimes, which would smooth peaks and dips, are left out.", "A reflectance is a flat surface's at normal incidence, and the colour is that of its mirror reflection in daylight. They and ε are means over polarisations. The film is free-standing and has that mean ε, and the sunlight is AM1.5G. The sphere is far smaller than the wavelength, and a value for a range is a mean over photon energy.", "The lowest plasmon is taken as the first energy at which ε₁ rises through zero with an ε₂ under 2, or under 5 if that zero is sharp. The strongest peak of energy loss can lie far higher. Over 8 eV ε₁ often grazes zero, so the plasmon can be many eV wide, and another zero could have counted. Its energy hasn't been tested against measurement."], "values": {"unscreened_plasma_energy_of_free_electrons_eV": 5.17, "least_unscreened_plasma_energy_over_polarisations_eV": 4.5, "polarisation_of_plasmon_and_onset": "in the direction in which the crystal conducts best", "lowest_plasmon_eV": 16.84, "interband_onset_eV": null, "reflectance_percent": {"450 nm": 40, "550 nm": 50, "633 nm": 57, "650 nm": 58}, "permittivity_at_633_nm": {"ε1": -5.7, "ε2": 12}, "interband_ε2": {"0.5 eV": 73, "0.75 eV": 38, "1 eV": 26, "1.25 eV": 21, "1.5 eV": 17, "2 eV": 12, "3 eV": 8.3, "5 eV": 9.1}, "plasmonic_quality_−ε1/ε2_at_633_nm": 0.46, "colour_CIELAB": {"L*": 76, "a*": 2, "b*": 11, "C*": 11}, "sunlight_absorbed_by_an_opaque_piece_percent": 39, "daylight_through_a_10_nm_film_percent": 38, "width_of_hyperbolic_range_eV": 0.0, "absorption_of_a_small_sphere_in_water_um2_per_um3": {"400 to 700 nm": 24, "700 to 1350 nm": 6.1}, "mean_interband_ε2_from_800_to_2500_nm": 31}, "structure": {"cell": {"a": 4.409, "b": 7.856, "c": 4.399, "beta": 102.99}, "sites": [["Ni", "4g", 0, 0.33, 0], ["Ni", "4h", 0, 0.1658, 0.5], ["Zn", "2a", 0, 0, 0], ["Sb", "2d", 0, 0.5, 0.5]], "relaxed_in": "r²SCAN", "starting_structure": "a calculated one from the Alexandria database"}, "ground_state": {"method": "r²SCAN", "program": "dft", "energy_above_hull_meV_per_atom": 112, "magnetic_order": "none"}, "notes_on_the_results": {"notes": ["The free electrons' plasma energy is 5.17 eV (5.5 along b, 5.4 at 31° from c and 4.5 at 44° from a). The plasmon is given for light polarised in the direction in which the crystal conducts best. That polarisation's ε₁ first rises through zero at 2.92 eV, but with an ε₂ of 10 that is too damped to count as a plasmon. The lowest zero that is sharp, or has little loss, is the plasmon at 16.84 eV.", "Up to 8 eV, the mean ε₂ of the transitions between bands has a local peak of 11 at 5.7 eV. For light polarised in the direction in which the crystal conducts best, the ε₂ of the transitions between bands is already over 1 at 0.3 eV, the lowest energy that is looked at, so no onset is given. A clear window, in which it stays under 1 just above the plasmon, is looked for only where the plasmon lies under 5 eV.", "At 633 nm, by axis, ε is −9.1 + 12i at 37° from c, −5.3 + 13i along b and −2.7 + 12i at 50° from a. Depending on the polarisation, the reflectance runs from 50 to 64%, a contrast of 14 points.", "The absorption of a small sphere of it in water has no strong, clear peak between 0.5 and 5 eV. The sphere's plasmon needs ε₁ near −3.5 and a small ε₂.", "From 2.40 eV to 2.92 eV, ε₁ is negative for one polarisation and positive for another, and that is the widest of several such stretches. But to count as hyperbolic it has to be larger in size than ε₂ in both, and no such range is 0.05 eV wide. Within that stretch it comes nearest at 2.73 eV, where ε is −1.4 + 8.3i at 36° from c and 1.3 + 8.3i at 49° from a."]}, "run_times": {"this_property": ["r²SCAN single point with independent-particle optics (6 atoms, 864 k-points, 432-point k-mesh for the optics, 96 bands, k·p interpolation between the k-points): 2.5 min on 4 vCPUs (Intel Xeon)."]}}